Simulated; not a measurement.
{"material": "amorphous B₅₃C₄₀Si₇ at 2.475 g/cm³", "family": "covalent amorphous films", "design": {"base": "B", "second": "C", "second_percent": 40, "third": "Si", "third_percent": 7, "fourth": null, "fourth_percent": 0, "packing": 90}, "nominal_atomic_percent": {"B": 53.0, "C": 40.0, "Si": 7.0}, "method": "One cell of this glass, which learned potentials quenched from the melt and DFT then relaxed. One cell's values scatter about the glass's. Springs hindered gas molecules from forming while it was hot, and where there is Si they also hinder any O from bonding to C or H. The density is an input. So fast a quench leaves far more dangling bonds than a real film has, and the composition may really crystallise or unmix. VASP then calculated the cells in r²SCAN+rVV10 at one k-point, without spin. A cell counts as relaxed if no force is over 0.15 eV/Å. A learned potential proposes how the ions follow a strain or a field, and directions in which it slides are pinned. That can leave one cell's modulus a fifth too high. The moduli are Voigt's averages, an upper bound. Neighbours are counted within 0.4 Å of the sum of their covalent radii but not across four-membered rings, and their means are over the atoms other than hydrogen. The mean bond length averages each kind of bond's median, and leaves out bonds to hydrogen. The formation energy is from the elements' crystals and molecules, whose runs had their own cutoff and k-meshes, with no correction. The electrons' responses are plain r²SCAN's. The spectrum is of independent electrons on a finer mesh, with the empty bands raised by HSE06's shift. The index is at 633 nm, from ε∞ in a finite field, with that spectrum's dispersion. A defect's absorption can pull a cell's index below √ε∞.", "check_against_measurements": {"summary": "Against measurements on deposited films, at their measured densities, this method's mean error, and its root-mean-square error in a change, were: Young's modulus 15% high and 31% (9 cases, and 4 with no value); index 31% high and 76% (10 cases, and 7 with no value); dielectric constant κ 4% low and 23% (13 cases, and 1 with no value). Over amorphous materials of all sorts, they were 1% high and 2% for 50 bond lengths, and 1% high and 13% for 53 coordination numbers. The index did no better than predicting no change. No formation energy or thermal conductivity was compared.", "properties": {"Young's modulus": {"bar": "missed, with an error in a change of 31%, against a bar of 22% and 143% for predicting no change", "least_change_taken_as_resolved": "37%"}, "dielectric constant κ": {"bar": "missed, with an error in a change of 23%, against a bar of 15% and 40% for predicting no change", "least_change_taken_as_resolved": "27%"}, "mean bond length": {"bar": "missed, with an error in a change of 2.7% among films, against a bar of 2% and 22% for predicting no change", "least_change_taken_as_resolved": "4%"}, "mean coordination number": {"bar": "missed, with an error in a change of 13% (15% among films), against a bar of 10% and 69% for predicting no change", "least_change_taken_as_resolved": "17%"}}, "failed": {"refractive index": "an error in a change of 76%, against a bar of 3.5% and 18% for predicting no change"}}, "atoms_in_the_cell": {"B": 54, "C": 41, "Si": 7}, "density_g_per_cm3": 2.475, "youngs_modulus_gpa": 307.252, "mean_coordination": 4.098, "mean_bond_length_angstrom": 1.695, "formation_energy_ev_per_atom": 0.242, "pressure_gpa": -1.518, "static_dielectric_constant": 12.52, "refractive_index": 3.449, "bulk_modulus_gpa": 199.278, "shear_modulus_gpa": 123.59, "electronic_dielectric_constant": 9.447, "hse06_gap_between_levels_at_gamma_ev": 1.455, "failures": [], "structure_from_the_learned_potential": {"cubic_cell_side_angstrom": 9.487, "positions_angstrom": {"B": [[4.959, 0.61, 7.259], [0.374, 0.95, 6.314], [7.341, 5.615, 2.414], [4.425, 7.592, 7.916], [8.411, 4.779, 9.187], [7.954, 8.935, 9.426], [8.685, 6.352, 7.061], [0.851, 7.784, 5.105], [0.099, 5.175, 0.729], [3.539, 2.759, 0.362], [7.11, 4.236, 0.612], [1.273, 3.697, 4.09], [7.443, 1.027, 7.186], [1.65, 6.726, 8.155], [9.331, 8.725, 7.903], [6.72, 8.382, 0.919], [5.266, 1.041, 4.328], [8.848, 2.44, 0.57], [8.11, 9.441, 4.96], [4.916, 4.501, 1.572], [6.824, 8.3, 7.225], [2.876, 0.934, 5.454], [1.158, 1.301, 8.955], [5.212, 8.454, 1.567], [7.813, 6.998, 5.099], [1.05, 7.317, 2.104], [1.444, 3.811, 8.802], [3.777, 7.132, 2.779], [6.731, 4.159, 5.476], [8.717, 6.474, 9.109], [7.859, 7.393, 1.944], [2.522, 5.865, 4.605], [9.153, 9.109, 3.487], [8.193, 4.529, 7.538], [1.259, 4.856, 6.593], [6.705, 6.939, 3.241], [6.707, 8.555, 2.676], [3.378, 8.339, 5.162], [5.742, 3.127, 7.345], [2.831, 0.023, 2.416], [5.667, 6.538, 5.67], [4.247, 0.448, 1.365], [6.083, 1.904, 9.308], [6.106, 6.453, 0.188], [8.941, 4.927, 2.757], [7.104, 5.635, 4.264], [6.271, 5.755, 7.347], [4.945, 8.686, 4.349], [2.435, 9.314, 7.689], [8.51, 4.754, 5.012], [3.66, 0.249, 4.01], [3.237, 2.273, 7.674], [4.649, 4.76, 3.788], [3.713, 2.896, 3.395]], "C": [[4.869, 7.908, 5.751], [5.614, 5.154, 4.927], [3.464, 5.703, 3.332], [7.38, 0.136, 3.625], [2.504, 7.926, 2.213], [7.527, 7.229, 0.314], [6.641, 1.44, 3.638], [1.344, 0.915, 5.098], [2.207, 7.33, 5.095], [2.871, 7.896, 8.303], [3.968, 1.844, 4.582], [9.205, 3.86, 3.879], [2.046, 4.445, 5.295], [5.285, 7.748, 3.076], [6.098, 1.654, 7.707], [2.196, 3.124, 2.934], [7.175, 6.908, 6.595], [4.201, 3.47, 7.277], [0.269, 1.137, 0.842], [4.743, 1.725, 0.714], [9.2, 4.985, 6.422], [3.414, 0.867, 7.041], [9.227, 8.295, 2.058], [8.932, 8.086, 4.871], [4.976, 3.573, 2.798], [3.66, 4.31, 0.671], [0.153, 7.2, 8.023], [5.327, 8.613, 7.072], [0.093, 3.722, 0.027], [0.806, 5.712, 1.979], [2.265, 2.441, 8.887], [6.748, 4.279, 7.094], [7.863, 9.201, 7.891], [9.076, 9.303, 0.956], [0.821, 0.684, 3.831], [5.131, 6.244, 8.339], [8.348, 1.309, 5.911], [0.933, 0.336, 7.716], [6.169, 5.303, 1.245], [1.98, 5.172, 8.005], [7.246, 2.628, 0.72]], "Si": [[1.462, 1.507, 2.312], [6.064, 2.299, 2.125], [2.424, 4.763, 2.068], [3.786, 4.925, 8.404], [7.792, 2.638, 4.655], [3.329, 8.323, 0.624], [3.693, 3.612, 5.526]]}}, "structure_relaxed_by_dft": {"cubic_cell_side_angstrom": 9.487, "positions_angstrom": {"B": [[4.954, 0.612, 7.27], [0.391, 0.858, 6.311], [7.526, 5.64, 2.421], [4.443, 7.588, 7.902], [8.33, 4.873, 9.23], [7.977, 8.95, 9.4], [8.726, 6.356, 7.056], [1.005, 8.308, 5.2], [0.179, 5.168, 0.61], [3.499, 2.797, 0.397], [7.137, 4.401, 0.812], [1.284, 3.694, 4.144], [7.467, 1.056, 7.183], [1.672, 6.748, 8.159], [9.343, 8.749, 7.926], [6.735, 8.381, 0.868], [5.256, 1.1, 4.267], [8.783, 2.49, 0.542], [8.108, 9.395, 4.893], [4.889, 4.537, 1.64], [6.844, 8.284, 7.26], [2.904, 0.836, 5.491], [1.128, 1.343, 8.994], [5.19, 8.443, 1.415], [7.936, 6.968, 5.209], [1.01, 7.29, 2.036], [1.409, 3.844, 8.754], [3.63, 7.059, 2.857], [6.78, 4.175, 5.481], [8.747, 6.511, 9.07], [7.862, 7.367, 1.867], [2.479, 5.893, 4.713], [9.226, 8.909, 3.507], [8.198, 4.53, 7.596], [1.23, 4.845, 6.623], [6.303, 6.573, 2.793], [6.604, 8.486, 2.608], [3.455, 8.303, 5.116], [5.715, 3.13, 7.359], [2.837, 0.019, 2.331], [5.915, 6.585, 5.574], [4.264, 0.452, 1.36], [6.059, 1.98, 9.318], [6.049, 6.575, 0.183], [9.062, 4.919, 2.74], [7.091, 5.764, 4.294], [6.249, 5.737, 7.291], [4.987, 8.62, 4.256], [2.43, 9.338, 7.719], [8.496, 4.729, 5.029], [3.723, 0.256, 3.936], [3.223, 2.288, 7.694], [4.573, 4.673, 3.947], [3.754, 2.955, 3.488]], "C": [[5.073, 7.932, 5.613], [5.678, 5.149, 4.96], [3.394, 5.677, 3.438], [7.253, 0.024, 3.643], [2.464, 7.867, 2.18], [7.551, 7.25, 0.256], [6.633, 1.391, 3.611], [1.357, 0.536, 5.12], [2.261, 7.404, 5.157], [2.888, 7.921, 8.323], [3.964, 1.778, 4.623], [9.235, 3.866, 3.884], [1.994, 4.453, 5.359], [5.184, 7.678, 2.938], [6.095, 1.652, 7.745], [2.204, 3.1, 3.019], [7.229, 6.89, 6.693], [4.194, 3.465, 7.257], [0.212, 1.186, 0.852], [4.71, 1.748, 0.714], [9.187, 4.985, 6.441], [3.412, 0.874, 7.076], [9.2, 8.254, 2.037], [8.993, 8.064, 4.912], [5.016, 3.603, 2.835], [3.677, 4.335, 0.712], [0.196, 7.228, 8.019], [5.344, 8.612, 7.019], [0.005, 3.742, 9.375], [0.823, 5.663, 1.919], [2.239, 2.492, 8.912], [6.768, 4.235, 7.096], [7.878, 9.232, 7.875], [9.03, 9.329, 0.954], [0.778, 0.583, 3.795], [5.139, 6.241, 8.315], [8.362, 1.252, 5.875], [0.94, 0.369, 7.763], [6.077, 5.494, 1.378], [1.979, 5.203, 8.026], [7.209, 2.756, 0.747]], "Si": [[1.429, 1.499, 2.354], [6.023, 2.325, 2.122], [2.442, 4.725, 2.124], [3.783, 4.929, 8.416], [7.816, 2.604, 4.633], [3.316, 8.263, 0.625], [3.638, 3.629, 5.516]]}}, "run_times": ["melt and quenches on learned NEPs in LAMMPS, and an anneal on PET-MAD-S 1.6, 6 runs (98 to 102 atoms): 5,452 to 5,950 s each on 4 vCPUs (AMD EPYC).", "r²SCAN+rVV10 relaxation in VASP, 6 runs (98 to 102 atoms): 224 to 783 s each on 16 vCPUs (AMD EPYC, Intel Xeon).", "r²SCAN response to a field in VASP, 4 runs (98 to 102 atoms): 476 to 787 s each on 16 vCPUs (AMD EPYC, Intel Xeon).", "r²SCAN+rVV10 force constants in VASP, 3 runs (98 to 102 atoms): 371 to 500 s each on 16 vCPUs (AMD EPYC).", "r²SCAN+rVV10 elastic constants in VASP, 6 runs (98 to 102 atoms): 410 to 1,063 s each on 16 vCPUs (AMD EPYC, Intel Xeon).", "HSE06 levels in VASP, 4 runs (98 to 102 atoms): 41 to 58 s each on 16 vCPUs (AMD EPYC, Intel Xeon).", "r²SCAN optical spectrum in VASP, 4 runs (98 to 102 atoms): 190 to 253 s each on 16 vCPUs (AMD EPYC, Intel Xeon).", "r²SCAN+rVV10 force constants in VASP, with no result: 300 s on 16 vCPUs (AMD EPYC)."]}